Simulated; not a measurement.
{"formula": "Ca3RhPd2", "space_group": "Cmmm", "property": "relaxed structure and formation energy", "method": {"name": "r²SCAN", "program": "dft", "known_error": "On alloys and other crystals with few anions or none in our tests, it missed measured formation enthalpies by 0.05 eV per atom and volumes by 1.5% on average. Its competing phases and elements may have used any of our builds. Put on one zero, their energies agreed within 0.13 meV per atom in nine of ten, but about one magnetic run in fifty ended in another state."}, "notes": ["A learned potential took the relaxation's first steps, and DFT finished it. No distortion of lower symmetry was looked for, except any that an order of spins or orbitals brings, so the crystal may be unstable against one.", "The hull is built from a list of measured and predicted phases of these elements, in the same method. Most of those were relaxed by a learned potential and then loosely by DFT, which in a few left the potential's cell as it was.", "In our tests the cohesive energies of 22 transition metals missed by 0.4 eV per atom on average, and a compound carries its elements' errors in proportion.", "The states at the Fermi level are averaged over about 0.1 eV.", "A label such as Ca1 counts that element's sites, in the structure's order.", "The formation energy is relative to fcc Ca, fcc Rh and fcc Pd (ferromagnetic in r²SCAN, unlike the real metal; the moments lower that metal by about 10 meV per Pd atom).", "Our list of phases has no other structure of this formula, so none was compared."], "values": {"formation_energy_eV_per_atom": -0.538, "energy_above_hull_meV_per_atom": 56, "cohesive_energy_eV_per_atom": 3.85, "band_gap_eV": 0.0, "states_at_fermi_level_per_eV_per_atom": 0.37, "unenhanced_sommerfeld_coefficient_mJ_per_K2_per_mol_of_atoms": 0.87, "density_g_per_cm3": 5.81, "volume_Å3_per_atom": 20.76, "magnetic_order": "none", "dimensions_of_bonding": 3, "is_polar": false, "nearest_neighbours_Å": {"Ca–Rh": 2.96, "Ca–Pd": 2.99}, "neighbours": {"Ca1": "2 Rh at 2.98 Å, 6 Pd (2 at 2.99, 2 at 3.00 and 2 at 3.02 Å) and 6 Ca (1 at 3.39 and 5 at 3.49 Å)", "Ca2": "3 Rh (1 at 2.96 and 2 at 2.98 Å), 5 Pd at 3.00 to 3.04 Å and 6 Ca at 3.36 to 3.52 Å", "Rh": "8 Ca (2 at 2.96 and 6 at 2.98 Å), 4 Pd (2 at 3.44 and 2 at 3.47 Å) and 2 Rh at 3.49 Å", "Pd1": "8 Ca (4 at 2.99 and 4 at 3.00 Å), 2 Pd at 3.44 Å and 4 Rh at 3.47 Å", "Pd2": "8 Ca (4 at 3.02 and 4 at 3.04 Å) and 6 Pd (2 at 3.44 and 4 at 3.46 Å)", "Pd3": "8 Ca (2 at 3.00, 2 at 3.01 and 4 at 3.02 Å), 2 Rh at 3.44 Å and 4 Pd (2 at 3.46 and 2 at 3.50 Å)"}, "lowest_mixture_of_other_formulas": [{"formula": "Ca3Pd2", "space_group": "R-3", "share_of_atoms": 0.417, "formation_energy_eV_per_atom": -0.621, "structure_is_from": "the Materials Project"}, {"formula": "CaPd", "space_group": "Cmcm", "share_of_atoms": 0.333, "formation_energy_eV_per_atom": -0.67, "structure_is_by_analogy": true}, {"formula": "CaRh2", "space_group": "P6_3/mmc", "share_of_atoms": 0.25, "formation_energy_eV_per_atom": -0.448, "structure_is_by_analogy": true}], "energy_above_that_mixture_meV_per_atom": 56}, "structure": {"cell": {"a": 4.919, "b": 14.724, "c": 6.879}, "sites": [["Ca", "4k", 0, 0, 0.2462], ["Ca", "8n", 0, 0.3315, 0.2445], ["Rh", "4i", 0, 0.1661, 0], ["Pd", "2b", 0.5, 0, 0], ["Pd", "2c", 0.5, 0, 0.5], ["Pd", "4j", 0, 0.1653, 0.5]], "relaxed_in": "r²SCAN", "before_relaxation": {"source": "a calculated one from the Alexandria database", "space_group": "Cmmm", "cell": {"a": 4.995, "b": 15, "c": 6.799}, "sites": [["Ca", "4k", 0, 0, 0.2476], ["Ca", "8n", 0, 0.3311, 0.246], ["Rh", "4i", 0, 0.1657, 0], ["Pd", "2b", 0.5, 0, 0], ["Pd", "2c", 0.5, 0, 0.5], ["Pd", "4j", 0, 0.1652, 0.5]]}}, "notes_on_the_results": {"notes": ["No lower state came from starting with parallel or opposed spins."]}, "run_times": {"relaxation_and_ground_state": ["The learned potential PET-MAD, first guess at the structure, which DFT may not use (12 atoms): 11 s on 4 vCPUs (Intel Xeon).", "r²SCAN single point, 7 runs (12 atoms): from 12 s (160 k-points, light settings) to 37 s (144 k-points, spin-polarised, light settings) on 4 vCPUs (AMD EPYC), summing to 2.6 min.", "r²SCAN single point, 5 runs: from 13 s (12 atoms, 360 k-points) to 24 s (24 atoms, 72 k-points, spin-polarised, light settings) on 16 vCPUs (AMD EPYC), summing to 94 s.", "r²SCAN relaxation (12 atoms, 160 k-points, 5 steps): 12 s on 16 vCPUs (AMD EPYC).", "r²SCAN single point with band energies (12 atoms, 200 k-points, bands at 190 k-points): 23 s on 16 vCPUs (AMD EPYC).", "Together these used 46 vCPU-minutes."]}}